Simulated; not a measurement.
{"material": "amorphous SiO₂/largely crystalline HfO₂ with an oxide layer of 75% C and 25% Al", "family": "dipole layers between amorphous silica and largely crystalline hafnia", "design": {"dopant": "C", "codopant": "Al", "share": 25}, "added_cations_1e14_per_cm2": {"Al": 1.81, "C": 5.44}, "method": "Learned potentials made this structure. NEP89 quenched the two films, and PET-MAD relaxed them, and then, with every mass set to 25 u, melted the middle of the stack at 5000 K, held it at 3200 K for 4.5 ps, cooled it to 1400 K in 9 ps and then to 100 K, and relaxed it. r²SCAN at 500 eV (PAW, Γ point, dipole correction) then relaxed it for up to 12 steps, towards 0.12 eV/Å. Atoms tagged 0 stayed where the potentials put them, and those tagged 2 moved as one body. The undoped stacks' and crystalline oxides' values were calculated beforehand in the DFT code, with the same PAW files. A threshold shift is the vacuum step of a blank, which is the same stack with a layer of HfO₂, less this stack's. In trials with C alone, no chain of bonds joined the silica to the hafnia in 12 of 16 cells. The shift of such a cell is that of two separate faces with the oxide between them, and not of a bonded gate stack. About half of the carbon was free CO₂.", "check_against_measurements": "This method missed its check: for six elements, differences between mean shifts were 0.32 V off, where 0.25 was allowed and predicting no change gives 0.44. That supports a large change's direction, and not its size. The other quantities are unchecked. Measured with Al alone, in other stacks: +40 mV for each 10¹⁴/cm² (Suarez-Segovia et al., IEEE Electron Device Letters), and +0.12 V for 0.56 nm of its oxide (Zheng et al., IEEE Transactions on Electron Devices, 2022). No measured shift was compared for C.", "limits": "There is no silicon channel, gate metal or fixed charge, and the layer was put at the interface by hand. The potentials have no explicit long-range electrostatics. PET-MAD's energies favour large dipoles more than r²SCAN's do, so it probably exaggerates differences between layers. The slab's free faces can set its gap. The melt's height is fixed by an assumed volume for each oxide, which the added thickness mostly repeats.", "note": "This is one small glass. Its step scatters from glass to glass by 0.6 to 1.2 V, depending on the layer, so only the mean of many is a prediction. A state's shares are as the DFT code divides it among the atoms, and another division would give other shares.", "zero_of_the_shifts": "The blank only adds HfO₂ to HfO₂, which should shift nothing, yet its vacuum step lies 0.26 ± 0.05 V from that of the stack with no layer, for an unknown cause. So the zero of these shifts is unsure by about that much, and those from the blank were mostly more negative than the measured ones.", "threshold_shift_of_all_cells_V": {"mean": -0.354, "standard_error": 0.119, "cells": 121, "mean_from_the_stack_with_no_layer": -0.088}, "r2SCAN": {"vacuum_step_hafnia_less_silica_eV": -2.798, "slab_gap_eV": 2.628, "highest_filled_state_shares": {"Si": 0.02, "O": 0.96, "Hf": 0.0, "C": 0.0, "Al": 0.01}, "lowest_empty_state_shares": {"Si": 0.0, "O": 0.4, "Hf": 0.6, "C": 0.0, "Al": 0.0}, "threshold_shift_V": 1.172, "largest_force_left_eV_per_angstrom": 0.115, "dopants": {"Al": {"effective_coordination_number": 3.89, "oxygen_bond_angstrom": 1.757, "share_of_its_oxygens_on_Si": 0.62, "share_of_its_oxygens_on_Hf": 0.12}, "C": {"effective_coordination_number": 2.31, "oxygen_bond_angstrom": 1.199, "share_of_its_oxygens_on_Si": 0.07, "share_of_its_oxygens_on_Hf": 0.43}}, "Si_O_Si_bridges": 45, "oxygens_on_one_Si": 6, "O_O_bonds": 0}, "structure_from_the_learned_potentials": {"cell_angstrom": [10.5, 10.5, 30.0], "elements": "Si Si O O Si O O Si O Si Si Si O O O O Si Si O O O O Si O O O O O Si O Si O O O O O Si O Si O Si O O O O O O O O O Si O Si Si Si Si O Si O O O O O Si Si O O O O O O Si O O O O O O Hf O O O O O Hf O O Hf O Hf O O Hf O O O Hf Hf O Hf Hf O O Hf O O O O Hf Hf O Hf Hf Hf O O O O Hf O O O O O O O Hf O Hf Hf O O Hf O O O O Hf Hf Hf O Hf O O O O O O O C O Al C Al O O C O O O C O C O C O O", "tags": "10011110111001011101001010100101101010011100011111101000111000010011101011221221211222222111112112122221121222212121111222111111212221212121112211111111111111111111111", "positions_angstrom": [[7.187, 4.422, 13.015], [10.06, 7.42, 6.407], [2.42, 7.739, 7.546], [3.611, 8.217, 9.909], [9.732, 10.466, 14.065], [0.661, 3.568, 9.482], [6.204, 5.848, 10.049], [6.4, 3.985, 6.954], [5.904, 10.261, 10.959], [2.656, 1.665, 11.976], [8.326, 2.524, 11.403], [7.18, 6.887, 6.101], [9.618, 8.591, 7.459], [4.258, 1.457, 11.863], [2.889, 2.609, 8.47], [0.558, 9.433, 10.021], [0.639, 3.632, 11.096], [7.492, 4.948, 9.603], [6.654, 5.325, 6.011], [0.28, 5.136, 11.574], [2.307, 5.9, 5.75], [6.117, 7.909, 5.37], [4.999, 5.388, 11.063], [0.992, 3.598, 6.944], [4.16, 4.35, 10.121], [8.722, 7.001, 5.542], [9.798, 7.552, 11.498], [6.251, 1.048, 8.518], [8.091, 9.01, 7.824], [5.725, 4.73, 12.381], [3.432, 8.661, 8.396], [2.039, 0.822, 10.723], [0.106, 9.553, 19.082], [0.709, 1.144, 8.391], [7.559, 3.65, 10.539], [4.889, 4.062, 7.523], [9.427, 6.012, 11.402], [2.571, 5.163, 8.224], [4.986, 8.916, 5.996], [1.829, 8.138, 11.893], [1.521, 0.097, 9.379], [10.172, 9.743, 12.629], [0.806, 8.001, 5.503], [0.138, 6.085, 7.168], [6.625, 2.439, 6.373], [5.759, 0.342, 13.728], [7.996, 1.148, 10.678], [8.312, 5.501, 12.518], [9.909, 2.67, 11.486], [8.817, 5.808, 9.902], [3.403, 8.056, 11.504], [2.778, 10.134, 8.389], [0.358, 8.777, 11.532], [1.266, 2.675, 8.279], [3.678, 4.028, 8.59], [6.469, 0.862, 6.893], [4.095, 6.58, 11.713], [5.046, 0.09, 12.318], [7.646, 2.874, 12.847], [7.447, 4.266, 8.153], [7.717, 10.283, 6.837], [4.834, 8.659, 7.602], [3.55, 8.438, 5.309], [6.926, 0.274, 9.843], [1.484, 5.181, 6.998], [7.299, 7.582, 7.587], [2.038, 3.17, 11.76], [7.78, 9.498, 9.313], [8.252, 10.221, 14.637], [5.354, 0.035, 5.968], [4.132, 9.21, 12.381], [2.321, 7.546, 5.931], [2.327, 1.172, 13.45], [7.017, 4.65, 14.684], [3.637, 4.343, 24.64], [6.082, 7.838, 24.688], [7.509, 6.074, 19.055], [6.402, 6.086, 22.876], [7.519, 0.838, 23.156], [1.428, 2.564, 15.804], [3.681, 6.083, 22.679], [6.78, 4.237, 16.836], [2.608, 9.539, 19.06], [8.936, 9.585, 22.679], [7.52, 4.337, 23.162], [8.89, 7.838, 24.636], [3.636, 0.839, 24.631], [2.271, 7.835, 23.157], [6.077, 0.833, 24.68], [1.325, 4.496, 19.3], [7.842, 0.818, 21.076], [2.569, 6.139, 19.042], [1.387, 0.686, 19.292], [1.594, 7.582, 14.835], [8.884, 0.84, 24.632], [7.84, 9.64, 19.073], [1.189, 7.853, 19.417], [10.184, 6.086, 24.265], [10.345, 1.046, 20.538], [2.271, 4.337, 23.162], [4.936, 9.584, 24.259], [6.401, 2.588, 22.873], [1.156, 9.586, 22.878], [3.966, 2.582, 20.439], [5.052, 0.857, 20.557], [6.081, 4.333, 24.691], [0.016, 6.16, 19.023], [8.93, 2.591, 22.679], [4.933, 6.084, 24.267], [2.267, 0.838, 23.16], [3.68, 2.594, 22.681], [9.074, 6.055, 20.494], [7.522, 7.835, 23.161], [8.955, 2.517, 20.629], [1.152, 6.085, 22.87], [5.085, 7.675, 20.537], [9.125, 6.95, 15.71], [7.771, 7.858, 20.97], [6.654, 4.084, 18.945], [8.888, 4.343, 24.637], [3.684, 9.583, 22.675], [1.15, 2.586, 22.87], [4.428, 6.536, 14.735], [2.507, 7.838, 21.03], [5.043, 4.555, 20.186], [7.723, 4.276, 20.919], [6.413, 0.752, 18.674], [3.974, 8.876, 16.393], [10.183, 9.585, 24.266], [3.821, 6.094, 20.63], [0.832, 7.834, 24.687], [0.827, 0.838, 24.689], [4.933, 2.586, 24.266], [5.291, 2.553, 18.766], [0.831, 4.334, 24.687], [10.247, 4.154, 20.492], [3.64, 7.837, 24.63], [4.0, 9.614, 20.52], [10.182, 2.586, 24.264], [9.182, 9.669, 20.567], [6.973, 2.526, 15.388], [6.663, 7.99, 19.271], [6.407, 9.584, 22.868], [8.93, 6.088, 22.679], [2.383, 2.61, 19.194], [1.192, 7.989, 17.078], [2.576, 0.786, 21.006], [2.553, 4.393, 21.034], [6.41, 0.451, 16.79], [8.278, 7.44, 16.307], [6.359, 7.532, 13.932], [1.101, 1.262, 14.618], [5.384, 7.03, 14.303], [6.839, 0.664, 15.068], [10.017, 1.565, 13.922], [4.946, 7.181, 17.64], [4.459, 8.054, 17.024], [0.477, 10.156, 15.12], [5.323, 9.511, 18.9], [10.242, 7.815, 20.85], [6.918, 3.738, 15.654], [7.419, 7.925, 16.929], [0.91, 2.63, 16.952], [0.588, 1.561, 17.595], [1.368, 7.84, 15.928], [7.875, 2.467, 18.919], [0.709, 3.786, 17.482]]}, "structure_after_r2SCAN": {"cell_angstrom": [10.5, 10.5, 30.0], "elements": "Si Si O O Si O O Si O Si Si Si O O O O Si Si O O O O Si O O O O O Si O Si O O O O O Si O Si O Si O O O O O O O O O Si O Si Si Si Si O Si O O O O O Si Si O O O O O O Si O O O O O O Hf O O O O O Hf O O Hf O Hf O O Hf O O O Hf Hf O Hf Hf O O Hf O O O O Hf Hf O Hf Hf Hf O O O O Hf O O O O O O O Hf O Hf Hf O O Hf O O O O Hf Hf Hf O Hf O O O O O O O C O Al C Al O O C O O O C O C O C O O", "tags": "10011110111001011101001010100101101010011100011111101000111000010011101011221221211222222111112112122221121222212121111222111111212221212121112211111111111111111111111", "positions_angstrom": [[7.205, 4.347, 12.925], [10.06, 7.42, 6.407], [2.42, 7.739, 7.546], [3.635, 8.175, 9.889], [9.778, 10.318, 13.994], [0.677, 3.551, 9.503], [6.224, 5.825, 10.053], [6.4, 3.985, 6.954], [5.893, 10.186, 10.893], [2.685, 1.592, 11.926], [8.36, 2.471, 11.358], [7.18, 6.887, 6.101], [9.618, 8.591, 7.459], [4.286, 1.42, 11.765], [2.889, 2.609, 8.47], [0.561, 9.374, 9.943], [0.657, 3.568, 11.116], [7.516, 4.941, 9.595], [6.654, 5.325, 6.011], [0.28, 5.061, 11.608], [2.307, 5.9, 5.75], [6.117, 7.909, 5.37], [5.007, 5.362, 11.042], [0.992, 3.598, 6.944], [4.157, 4.329, 10.119], [8.722, 7.001, 5.542], [9.822, 7.496, 11.501], [6.251, 1.048, 8.518], [8.091, 9.01, 7.824], [5.728, 4.657, 12.338], [3.432, 8.661, 8.396], [2.018, 0.774, 10.697], [0.035, 9.214, 18.744], [0.709, 1.144, 8.391], [7.612, 3.641, 10.535], [4.889, 4.062, 7.523], [9.45, 5.96, 11.394], [2.571, 5.163, 8.224], [4.986, 8.916, 5.996], [1.83, 8.104, 11.84], [1.505, 0.072, 9.344], [10.166, 9.745, 12.492], [0.806, 8.001, 5.503], [0.138, 6.085, 7.168], [6.625, 2.439, 6.373], [5.79, 0.283, 13.618], [7.99, 1.114, 10.641], [8.313, 5.462, 12.496], [9.943, 2.576, 11.486], [8.853, 5.78, 9.889], [3.404, 8.017, 11.472], [2.778, 10.134, 8.389], [0.364, 8.73, 11.453], [1.266, 2.675, 8.279], [3.678, 4.028, 8.59], [6.469, 0.862, 6.893], [4.097, 6.541, 11.708], [5.04, 0.034, 12.235], [7.682, 2.803, 12.8], [7.447, 4.266, 8.153], [7.717, 10.283, 6.837], [4.834, 8.659, 7.602], [3.55, 8.438, 5.309], [6.92, 0.244, 9.813], [1.484, 5.181, 6.998], [7.299, 7.582, 7.587], [2.051, 3.096, 11.787], [7.793, 9.477, 9.313], [8.289, 10.069, 14.542], [5.354, 0.035, 5.968], [4.116, 9.177, 12.344], [2.321, 7.546, 5.931], [2.427, 0.994, 13.374], [7.004, 4.516, 14.597], [3.564, 4.006, 24.302], [6.009, 7.5, 24.35], [7.46, 5.762, 18.763], [6.329, 5.748, 22.538], [7.446, 0.5, 22.818], [1.686, 2.109, 15.834], [3.608, 5.745, 22.342], [6.631, 4.039, 16.686], [2.536, 9.212, 18.715], [8.863, 9.248, 22.341], [7.446, 3.999, 22.824], [8.817, 7.5, 24.299], [3.563, 0.501, 24.293], [2.198, 7.497, 22.82], [6.004, 0.496, 24.343], [1.252, 4.184, 18.956], [7.746, 0.49, 20.714], [2.5, 5.81, 18.706], [1.297, 0.349, 18.962], [1.299, 7.033, 14.488], [8.811, 0.502, 24.294], [7.798, 9.28, 18.742], [1.12, 7.522, 19.069], [10.111, 5.748, 23.927], [10.274, 0.68, 20.243], [2.198, 3.999, 22.824], [4.862, 9.246, 23.922], [6.328, 2.25, 22.536], [1.083, 9.249, 22.54], [3.872, 2.252, 20.119], [4.948, 0.521, 20.281], [6.008, 3.995, 24.354], [-0.056, 5.832, 18.698], [8.856, 2.253, 22.342], [4.86, 5.747, 23.93], [2.194, 0.5, 22.822], [3.607, 2.256, 22.343], [9.007, 5.733, 20.162], [7.449, 7.498, 22.824], [8.921, 2.184, 20.294], [1.078, 5.748, 22.533], [5.01, 7.337, 20.206], [8.955, 7.128, 15.115], [7.7, 7.534, 20.65], [6.573, 3.775, 18.715], [8.815, 4.006, 24.3], [3.61, 9.246, 22.337], [1.077, 2.249, 22.532], [4.155, 5.901, 14.64], [2.428, 7.508, 20.696], [4.96, 4.233, 19.937], [7.666, 3.943, 20.624], [6.382, 0.452, 18.483], [3.881, 8.462, 16.086], [10.11, 9.248, 23.929], [3.742, 5.776, 20.298], [0.759, 7.496, 24.35], [0.754, 0.5, 24.351], [4.86, 2.249, 23.929], [5.23, 2.235, 18.536], [0.758, 3.996, 24.35], [10.18, 3.822, 20.152], [3.567, 7.499, 24.292], [3.921, 9.27, 20.179], [10.108, 2.249, 23.927], [9.117, 9.321, 20.232], [7.032, 2.369, 15.265], [6.593, 7.663, 18.932], [6.334, 9.247, 22.53], [8.857, 5.75, 22.341], [2.302, 2.274, 18.853], [1.129, 7.57, 16.736], [2.478, 0.448, 20.672], [2.462, 4.062, 20.699], [6.393, 0.244, 16.608], [8.114, 7.45, 15.828], [5.958, 7.189, 13.946], [1.231, 0.945, 14.557], [5.052, 6.531, 14.255], [6.878, 0.526, 14.934], [10.132, 1.408, 14.014], [4.898, 6.82, 17.379], [4.382, 7.672, 16.747], [0.549, 9.839, 14.953], [5.27, 9.199, 18.608], [10.18, 7.482, 20.516], [6.89, 3.573, 15.512], [7.261, 7.736, 16.578], [0.872, 2.306, 16.775], [0.328, 1.32, 17.403], [1.196, 7.356, 15.583], [7.817, 2.176, 18.622], [0.607, 3.507, 17.151]]}, "run_times": ["melt and quench of 2 cells with the learned potential PET-MAD, 64 runs (167 atoms): 2,160 to 5,905 s each on 4 vCPUs (AMD EPYC, Intel Xeon).", "r²SCAN relaxation, 125 runs (167 atoms): 148 to 845 s each on 16 vCPUs (AMD EPYC, Intel Xeon).", "HSE06 single point, 4 runs (167 atoms): 375 to 515 s each on 16 vCPUs (AMD EPYC)."]}